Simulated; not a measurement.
{"formula": "Zr3AlC2", "space_group": "P6_3/mmc", "property": "Seebeck coefficient against doping and temperature", "of": {"carriers": "electrons"}, "method": {"name": "Boltzmann equation at a constant relaxation time, on HSE06's bands with spin–orbit coupling, as our own script fitted them to its levels and r²SCAN's", "program": "The DFT code and BoltzTraP2 26.3.1", "known_error": "In our tests on five undoped semimetals at 300 K, it had the wrong sign in two, and missed the measured coefficients by 8 to 79 μV/K, while it gave another, Fe₂VAl, a false gap of about 1 eV. In later tests with the DFT code on ScAs and WSi₂, whose bands overlap by over 1 eV, it had the right signs, and missed their small coefficients by up to 7 μV/K. Our only test on a doped crystal whose bands overlap by over 0.1 eV in r²SCAN was Cu₃SbSe₄, which is really a semiconductor, and there it missed measured coefficients by up to 370 μV/K. Our checks add no k-points between the lines that a note describes, so a value can occasionally be off by several times what they show, above all where many bands cross near an edge, as in a supercell."}, "notes": ["Each mass is that of one parabolic band with as many electrons and the same conductivity or Seebeck coefficient. Those are of the electrons alone, and count the undoped crystal's own among them. The Seebeck mass is null where no such band was found.", "The values without an axis are for grains of all orientations side by side.", "While one sign of carrier conducts, the coefficient depends on how the relaxation time changes with energy, and not on its length. The second set of values has scattering in proportion to the density of states, which in doped crystals missed measurements by more, nearly always falling short, and sometimes had the wrong sign. Among undoped semimetals it had the measured sign in CoSi, NbP, NbAs, TaAs and ScAs, but on r²SCAN's bands not in Fe₂VAl.", "Doping only moves the Fermi level in the static crystal's bands, which is crude at 10²¹ per cm³. Phonon drag and polarons are left out, and whether the crystal can be so doped or so heated isn't calculated."], "caution": "Some of these results are doubtful; see the notes after them.", "structure": {"cell": {"a": 3.335, "c": 19.938}, "sites": [["Zr", "2a", 0, 0, 0], ["Zr", "4f", "1/3", "2/3", 0.1304], ["Al", "2b", 0, 0, 0.25], ["C", "4f", "1/3", "2/3", 0.5709]], "relaxed_in": "r²SCAN", "starting_structure": "a calculated one from the Open Quantum Materials Database"}, "values": {"net_doping_per_cm3": [1e+18, 1e+19, 1e+20, 1e+21], "seebeck_coefficient_microvolt_per_K": {"300 K": [4, 4, 4, 4], "600 K": [9, 9, 9, 8], "900 K": [13, 13, 13, 11]}, "seebeck_coefficient_with_scattering_by_density_of_states_microvolt_per_K": {"300 K": [6, 6, 6, 4], "600 K": [10, 10, 9, 8], "900 K": [13, 13, 13, 13]}, "seebeck_coefficient_by_axis_microvolt_per_K": {"a": {"300 K": [5, 5, 5, 6], "600 K": [11, 11, 11, 10], "900 K": [15, 15, 15, 14]}, "c": {"300 K": [-8, -8, -9, -12], "600 K": [-5, -5, -6, -12], "900 K": [-2, -2, -3, -11]}}, "conductivity_over_relaxation_time_1e18_per_ohm_m_s": {"300 K": [270, 270, 270, 270], "600 K": [280, 280, 280, 270], "900 K": [280, 280, 280, 270]}, "conductivity_over_relaxation_time_by_axis_1e18_per_ohm_m_s": {"a": {"300 K": [370, 370, 370, 350], "600 K": [370, 370, 370, 350], "900 K": [380, 370, 370, 360]}, "c": {"300 K": [81, 81, 82, 92], "600 K": [86, 86, 87, 92], "900 K": [91, 91, 91, 94]}}, "undoped_seebeck_coefficient_microvolt_per_K": {"300 K": 4, "600 K": 9, "900 K": 13}, "undoped_seebeck_coefficient_with_scattering_by_density_of_states_microvolt_per_K": {"300 K": 6, "600 K": 10, "900 K": 13}, "undoped_seebeck_coefficient_by_axis_microvolt_per_K": {"a": {"300 K": 5, "600 K": 11, "900 K": 15}, "c": {"300 K": -8, "600 K": -5, "900 K": -2}}, "undoped_conductivity_over_relaxation_time_1e18_per_ohm_m_s": {"300 K": 270, "600 K": 280, "900 K": 280}, "undoped_conductivity_over_relaxation_time_by_axis_1e18_per_ohm_m_s": {"a": {"300 K": 370, "600 K": 370, "900 K": 380}, "c": {"300 K": 81, "600 K": 86, "900 K": 91}}, "undoped_carriers_of_each_sign_per_cm3": {"300 K": 6.5e+21, "600 K": 6.5e+21, "900 K": 6.6e+21}, "fermi_level_above_the_conduction_band_bottom_eV": {"300 K": [1.19, 1.19, 1.19, 1.26], "600 K": [1.19, 1.19, 1.19, 1.26], "900 K": [1.19, 1.19, 1.19, 1.25]}, "conductivity_mass_in_electron_masses": {"300 K": [1.5, 1.5, 1.5, 1.6], "600 K": [1.5, 1.5, 1.5, 1.6], "900 K": [1.5, 1.5, 1.5, 1.5]}, "seebeck_mass_in_electron_masses": {"300 K": [null, null, null, null], "600 K": [null, null, null, null], "900 K": [null, null, null, null]}, "overlap_of_these_bands_eV": 2.58}, "ground_state": {"method": "r²SCAN", "program": "dft", "energy_above_hull_meV_per_atom": 18, "magnetic_order": "none"}, "notes_on_the_results": {"notes": ["The bands are r²SCAN's, corrected by a fit to HSE06's own levels at 68 k-points. Near the edges the fit misses a point that is left out of it by about 19 meV, on average.", "The bands have an overlap of 2.58 eV. A narrow gap or an overlap can change much with the method, and these results with it. HSE06 was made self-consistent on a thin k-mesh, which can widen a narrow gap by about 0.05 eV.", "The sums count the calculated bands' states within 1.2 eV of the band edges, with BoltzTraP2's limit on the Fermi function's argument (fd._FD_XMAX) set to 60. For the second set, our script finds the mean squared velocity at each energy in bins of 0.005 meV, on up to eight randomly shifted k-meshes.", "BoltzTraP2 interpolated the bands from 2,169 k-points that symmetry leaves distinct, and misses further points in and around the overlap by about 4 meV. The crystal's lattice planes lie up to 19.9 Å apart, so each k-point near a band edge was put on a line of 16 across the zone, at right angles to those planes. As a check, the sums were repeated with lines of half as many, and with a Fourier series that is smoother from one line to the next, and on a coarser mesh of the interpolated bands, each time with other random shifts. That changes the given tables of Seebeck coefficients and conductivities by 2% or less, with a coefficient's size taken as at least 86 μV/K and at most 500.", "If the real crystal has a gap, even HSE06 may leave it too narrow or closed, since the structure was relaxed without one, which can move the bonds that set it.", "The undoped crystal's own electrons and holes change the coefficient by 10 μV/K or more up to 10²¹ per cm³ at 300 K, up to 10²¹ at 600 K and up to 10²¹ at 900 K, and the second set's often at heavier doping and lower temperature too. Those values, of which some even have their sign reversed, hang on the overlap, and on giving electrons and holes the same relaxation time.", "The undoped values hang on the overlap, and the coefficient above all on the assumption that electrons and holes have the same relaxation time.", "No doping that was calculated gives the coefficient the carriers' own sign, so they have no power factor."]}, "run_times": {"this_property": ["r²SCAN+SOC single point with band energies, 23 runs (12 atoms, 432 k-points): from 10 s (bands at 5 k-points) to 3.6 min (bands at 126 k-points) on 16 vCPUs, summing to 27 min.", "Gaussian-process model of a hybrid's correction to the bands, 5 runs: 1 to 2 s each on 4 vCPUs (Intel Xeon), summing to 7 s.", "HSE06+SOC single point with band energies, 4 runs (12 atoms, 25 k-points, light settings): from 6.8 min to 7.5 min (both of those: bands at 15 k-points) on 16 vCPUs (AMD EPYC), summing to 29 min.", "BoltzTraP2, band interpolation and Boltzmann transport, 4 runs (12 atoms, 18 bands): from 96 s (1,773 irreducible k-points) to 2.5 min (2,169 irreducible k-points) on 4 vCPUs (AMD EPYC), summing to 7.7 min.", "Together these used 15 vCPU-hours."]}}